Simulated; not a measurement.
{"formula": "Ba3RhIn3", "space_group": "C2/m", "property": "electric field gradients and quadrupole couplings", "method": {"name": "r²SCAN", "program": "dft", "known_error": "In our tests on 74 crystals, 83 quadrupole couplings of various elements lay typically 10% from the measured ones, and within 25% four times in five, though small ones can be far off."}, "notes": ["The gradients are for atoms at rest. Vzz is the tensor's principal value of largest size. A coupling is the size of eQVzz/h, for the isotope's tabulated quadrupole moment Q (Stone, IAEA, INDC(NDS)-0833, 2021). A site's number counts its element's sites in the structure's order.", "Spin–orbit coupling is left out, which can move the gradients at and beside In. In our tests it moved some heavy elements' by next to nothing, and Bi's in Bi₂Se₃ by over half."], "caution": "Some of these results are doubtful; see the notes after them.", "structure": {"cell": {"a": 13.346, "b": 4.378, "c": 17.367, "beta": 107.29}, "sites": [["Ba", "4i", 0.0181, 0, 0.3941], ["Ba", "4i", 0.1175, 0, 0.9189], ["Ba", "4i", 0.2421, 0, 0.2496], ["Rh", "4i", 0.2967, 0, 0.6204], ["In", "4i", 0.3071, 0, 0.4616], ["In", "4i", 0.401, 0, 0.9204], ["In", "4i", 0.4682, 0, 0.761]], "relaxed_in": "r²SCAN", "starting_structure": "a calculated one from the Alexandria database"}, "values": {"sites": {"Ba1": {"Vzz_1e21_V_per_m2": 6.38, "asymmetry": 0.1, "isotope": "137Ba", "quadrupole_coupling_size_MHz": 36.4, "highest_NQR_line_MHz": 18.2}, "Ba2": {"Vzz_1e21_V_per_m2": 4.69, "asymmetry": 0.09, "isotope": "137Ba", "quadrupole_coupling_size_MHz": 26.8, "highest_NQR_line_MHz": 13.4}, "Ba3": {"Vzz_1e21_V_per_m2": 5.14, "asymmetry": 0.98, "isotope": "137Ba", "quadrupole_coupling_size_MHz": 29.3, "highest_NQR_line_MHz": 16.9}, "Rh": {"Vzz_1e21_V_per_m2": -6.59, "asymmetry": 0.2}, "In1": {"Vzz_1e21_V_per_m2": 4.03, "asymmetry": 0.67, "Vzz_axis": "at 62° to its shortest bond (to Rh)", "isotope": "115In", "quadrupole_coupling_size_MHz": 75.2, "highest_NQR_line_MHz": 12.1}, "In2": {"Vzz_1e21_V_per_m2": 12.6, "asymmetry": 0.61, "Vzz_axis": "along b", "isotope": "115In", "quadrupole_coupling_size_MHz": 235, "highest_NQR_line_MHz": 38.0}, "In3": {"Vzz_1e21_V_per_m2": 14.8, "asymmetry": 0.91, "Vzz_axis": "along b", "isotope": "115In", "quadrupole_coupling_size_MHz": 276, "highest_NQR_line_MHz": 42.7}}}, "ground_state": {"method": "r²SCAN", "program": "dft", "energy_above_hull_meV_per_atom": 34, "magnetic_order": "none"}, "notes_on_the_results": {"notes": ["By Löwdin's projections, In1's p orbital along the axis of Vzz holds 0.67 electrons, and the two across it 0.66 each on average; In2's p orbital along the axis of Vzz holds 0.62 electrons, and the two across it 0.76 each on average; In3's p orbital along the axis of Vzz holds 0.61 electrons, and the two across it 0.77 each on average. These counts move charge from anions to cations, so they compare only between sites with like neighbours, and to about 0.03 electron. In our tests an imbalance of under 0.2 electron followed the gradient poorly.", "At Ba1, Ba2, Ba3 and Rh, a coarser mesh of k-points may change the gradient by up to a quarter, or by 0.04 × 10²¹ V/m² where it is small.", "Where the asymmetry is near 1, Vzz's sign and axis say little."]}, "run_times": {"this_property": ["r²SCAN single point with electric field gradients, 2 runs (14 atoms): 19 s (216 k-points) and 32 s (441 k-points) on 16 vCPUs (AMD EPYC).", "r²SCAN single point (14 atoms, 216 k-points): 28 s on 16 vCPUs (AMD EPYC).", "Together these used 21 vCPU-minutes."]}}